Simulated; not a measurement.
{"formula": "Tl2P2S6", "space_group": "Immm", "property": "Seebeck coefficient against doping and temperature", "of": {"carriers": "holes"}, "method": {"name": "Boltzmann equation at a constant relaxation time, on HSE06's bands with spin–orbit coupling, as our own script fitted them to its levels and r²SCAN's", "program": "The DFT code and BoltzTraP2 26.3.1", "known_error": "In our only tests with gaps over 1 eV in r²SCAN, on three oxides and TiCoSb, whose gaps reach 2.2 eV, it fell short of all 14 measured coefficients, typically by a third."}, "notes": ["BoltzTraP2 interpolated the bands from 199 k-points that symmetry leaves distinct, and misses further points near the edges by about 1 meV.", "Each mass is that of one parabolic band with as many holes and the same conductivity or Seebeck coefficient.", "The values without an axis are for grains of all orientations side by side.", "While one sign of carrier conducts, the coefficient depends on how the relaxation time changes with energy, and not on its length. The second set of values has scattering in proportion to the density of states, which in doped crystals missed measurements by more, nearly always falling short, and sometimes had the wrong sign.", "The highest power factor is sought among the dopings of 10¹⁷ to 10²¹ per cm³ that give the coefficient the carriers' own sign, and leave the Fermi level within 0.5 eV of the gap.", "Doping only moves the Fermi level in the static crystal's bands, which is crude at 10²¹ per cm³. Phonon drag and polarons are left out, and whether the crystal can be so doped or so heated isn't calculated.", "The remaining notes are on the crystal's structure and ground state.", "The gap in r²SCAN is typically 20 to 30% too narrow, by our tests."], "values": {"net_doping_per_cm3": [1e+18, 1e+19, 1e+20, 1e+21], "seebeck_coefficient_microvolt_per_K": {"300 K": [700, 502, 304, 114], "600 K": [752, 554, 355, 154], "900 K": [777, 579, 380, 179]}, "seebeck_coefficient_with_scattering_by_density_of_states_microvolt_per_K": {"300 K": [675, 477, 282, 111], "600 K": [746, 547, 349, 153], "900 K": [770, 572, 373, 172]}, "seebeck_coefficient_by_axis_microvolt_per_K": {"a": {"300 K": [660, 461, 263, 74], "600 K": [723, 525, 327, 135], "900 K": [773, 575, 378, 188]}, "b": {"300 K": [722, 523, 323, 107], "600 K": [761, 563, 364, 165], "900 K": [820, 622, 424, 235]}, "c": {"300 K": [716, 517, 319, 125], "600 K": [760, 561, 362, 158], "900 K": [776, 577, 378, 173]}}, "conductivity_over_relaxation_time_1e18_per_ohm_m_s": {"300 K": [0.016, 0.16, 1.6, 15], "600 K": [0.014, 0.14, 1.4, 13], "900 K": [0.012, 0.12, 1.2, 11]}, "conductivity_over_relaxation_time_by_axis_1e18_per_ohm_m_s": {"a": {"300 K": [0.014, 0.13, 1.3, 8.8], "600 K": [0.0086, 0.086, 0.84, 6.7], "900 K": [0.0067, 0.067, 0.66, 5.8]}, "b": {"300 K": [0.002, 0.021, 0.21, 2.2], "600 K": [0.0019, 0.019, 0.19, 1.8], "900 K": [0.0018, 0.018, 0.18, 1.7]}, "c": {"300 K": [0.033, 0.33, 3.3, 33], "600 K": [0.031, 0.31, 3.1, 30], "900 K": [0.026, 0.26, 2.6, 25]}}, "fermi_level_below_the_valence_band_top_eV": {"300 K": [-0.15, -0.09, -0.03, 0.05], "600 K": [-0.35, -0.23, -0.11, 0.03], "900 K": [-0.57, -0.39, -0.21, -0.01]}, "conductivity_mass_in_electron_masses": {"300 K": [1.8, 1.8, 1.8, 1.9], "600 K": [2.0, 2.0, 2.1, 2.2], "900 K": [2.4, 2.4, 2.4, 2.6]}, "seebeck_mass_in_electron_masses": {"300 K": [5.0, 5.0, 4.9, 4.2], "600 K": [3.7, 3.7, 3.7, 3.2], "900 K": [3.0, 3.0, 3.0, 2.7]}, "highest_power_factor_over_relaxation_time_1e10_W_per_m_K2_s": {"300 K": 22, "600 K": 32, "900 K": 35}, "doping_at_that_power_factor_per_cm3": {"300 K": 5e+20, "600 K": 7e+20, "900 K": 9e+20}, "seebeck_coefficient_at_that_power_factor_microvolt_per_K": {"300 K": 169, "600 K": 188, "900 K": 193}, "gap_of_these_bands_eV": 2.73}, "structure": {"cell": {"a": 6.982, "b": 8.075, "c": 9.08}, "sites": [["Tl", "4g", 0, 0.2592, 0], ["P", "4i", 0, 0, 0.3374], ["S", "4h", 0, 0.1927, 0.5], ["S", "8m", 0.2406, 0, 0.2227]], "relaxed_in": "r²SCAN", "starting_structure": "a measured one from the Crystallography Open Database"}, "ground_state": {"method": "r²SCAN", "program": "dft", "energy_above_hull_meV_per_atom": 0, "magnetic_order": "none"}, "notes_on_the_results": {"notes": ["The bands are r²SCAN's, corrected by a fit to HSE06's own levels at 42 k-points. Near the edges the fit misses a point that is left out of it by about 8 meV, on average.", "The bands have a gap of 2.73 eV, against a gap of 2.02 eV in r²SCAN with spin–orbit coupling.", "Within 0.3 eV of their top, the valence bands have maxima at the zone-boundary point k = (0, 0.5, 0.5) (one valley), at the zone-boundary point k = (0.5, 0.5, 0.5) (2 valleys, 0.01 eV lower) and at Γ (one valley, 0.26 eV lower). Here k is in the reciprocal axes of the conventional cell. Valleys with a barrier of under 15 meV between them count as one."]}, "run_times": {"this_property": ["r²SCAN+SOC single point with band energies, 6 runs (10 atoms, 45 k-points): from 7 s (bands at 8 k-points) to 29 s (bands at 125 k-points) on 16 vCPUs (AMD EPYC), summing to 83 s.", "Gaussian-process model of a hybrid's correction to the bands, 3 runs: 1 to 2 s each on 4 vCPUs (AMD EPYC), summing to 4 s.", "HSE06+SOC single point with band energies, 2 runs (10 atoms, 3×3×3 k-mesh, light settings): 53 s (bands at 19 k-points) and 57 s (bands at 15 k-points) on 16 vCPUs (AMD EPYC).", "BoltzTraP2, band interpolation and Boltzmann transport (10 atoms, 9 bands, 199 irreducible k-points): 6 s on 4 vCPUs (AMD EPYC).", "BoltzTraP2, band interpolation and search for valleys (10 atoms, 9 bands, 199 irreducible k-points): 2 s on 4 vCPUs (Intel Xeon).", "Together these used 52 vCPU-minutes."]}}